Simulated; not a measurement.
{"formula": "Sr2DyCu2GaO7", "space_group": "Ima2", "property": "surface energy and band edges", "of": {"face": "(1 0 0)", "terminations": ["Sr, with O at 0.58 Å beneath it as cut", "Cu, with 2 O at 0.18 Å beneath it as cut"]}, "method": {"name": "r²SCAN on a slab", "program": "our DFT code"}, "notes": ["The cut breaks 27.3 Sr–O (2.74 to 2.82 Å) and 6.8 Cu–O (2.42 Å) bonds per nm², for the two new faces together.", "The slab's two sides differ, so its energy and stress are their means, and any pair of numbers is in the order of the terminations.", "The slab is bare and stoichiometric. A learned potential (PET-OMat) chose its cut.", "The remaining notes are on the crystal's structure and ground state.", "Dy is calculated as trivalent, with its 4f electrons held in the core, so their moment and levels are left out. Its PAW file is pslibrary's, regenerated with an added f projector that was set by agreement with VASP.", "A non-collinear magnetic order, of which none was calculated, may be lower.", "r²SCAN can choose the wrong magnetic order, or give one to a crystal that really has none."], "caution": "Some of these results are doubtful; see the notes after them.", "values": {"mean_surface_energy_J_per_m2": null, "ionisation_energy_eV": null, "electron_affinity_eV": null}, "structure": {"cell": {"a": 22.895, "b": 5.457, "c": 5.366}, "sites": [["Sr", "8c", 0.1507, 0.0151, 0], ["Dy", "4a", 0, 0, 0.0025], ["Cu", "8c", 0.0709, 0.5007, 0.0029], ["Ga", "4b", 0.25, 0.5699, 0.9598], ["O", "4b", 0.25, 0.6165, 0.6093], ["O", "8c", 0.0618, 0.2462, 0.2494], ["O", "8c", 0.0641, 0.753, 0.7561], ["O", "8c", 0.176, 0.0411, 0.5239]], "relaxed_in": "r²SCAN", "starting_structure": "a calculated one from the Materials Project", "slab": {"atoms": 52, "thickness_A": 22.9, "surface_cell": {"a": 5.37, "b": 5.46, "gamma": 90.0}}}, "ground_state": {"method": "r²SCAN", "program": "our DFT code", "energy_above_hull_meV_per_atom": 0, "magnetic_order_without_4f_moments": "antiferromagnetic"}, "notes_on_the_results": {"notes": ["As cut, the slab seems to have an electric field inside, from a polar cut or from charge that passes between its sides, and it wasn't relaxed. Another termination of this face needn't have one. Such a field tilts a slab's levels, and makes its energy depend on its thickness. So its figures are unreliable, and none is given as a value.", "The remaining notes are on the crystal's structure and ground state.", "Without a U, the gap in r²SCAN of a compound with moments on an open d shell can be several times too narrow."], "on_the_method": {"known_error": "None applies, since it gives no value."}}, "run_times": {"this_property": ["The learned potential PET-OMat, first guess at the structure, which DFT may not use (26 atoms): 9 s on 4 vCPUs (AMD EPYC).", "The learned potential PET-OMat, screening and relaxations of candidate slabs, 7 runs: from 64 s (at most 96 atoms, 1 face) to 6.4 min (at most 200 atoms, 8 faces) on 16 vCPUs, summing to 18 min.", "Our DFT code, r²SCAN single point, 31 runs (spin-polarised): from 67 s (78 atoms, 8 k-points, cell with vacuum) to 45 min (104 atoms, 32 k-points, cell with vacuum) on 16 vCPUs, summing to 5.5 h.", "Our DFT code, r²SCAN single point, 9 runs (spin-polarised, cell with vacuum): from 11 min to 36 min (both of those: 130 atoms, 44 k-points) on 32 vCPUs, summing to 3.2 h.", "Our DFT code, r²SCAN relaxation in a fixed cell, 8 runs (spin-polarised, cell with vacuum): from 2.3 min (78 atoms, 10 k-points, 7 steps) to 18 min (104 atoms, 15 k-points, 5 steps) on 16 vCPUs, summing to 73 min.", "Our DFT code, r²SCAN relaxation in a fixed cell, 4 runs (spin-polarised, cell with vacuum): from 23 min (130 atoms, 21 k-points, 8 steps) to 32 min (156 atoms, 15 k-points, 6 steps) on 32 vCPUs (Intel Xeon), summing to 1.8 h.", "Our DFT code, HSE06 single point with band energies (26 atoms, 25 k-points, bands at 5 k-points, spin-polarised): 24 min on 16 vCPUs (AMD EPYC).", "Our DFT code, r²SCAN single point with band energies (26 atoms, 25 k-points, bands at 1 k-point, spin-polarised): 82 s on 4 vCPUs (Intel Xeon).", "Our DFT code, r²SCAN single point with band energies (156 atoms, 32 k-points, bands at 17 k-points, spin-polarised, cell with vacuum): 37 min on 32 vCPUs (Intel Xeon).", "Our DFT code, r²SCAN single point with band energies (26 atoms, 64 k-points, bands at 1 k-point, spin-polarised): 40 s on 16 vCPUs (Intel Xeon).", "Our DFT code, HSE06 single point, with its SCF unconverged, 4 runs (78 atoms, 8 k-points, spin-polarised, cell with vacuum): 36 min to 1.8 h each on 32 vCPUs (Intel Xeon), summing to 4.3 h.", "Our DFT code, HSE06 single point, unfinished (78 atoms, 8 k-points, spin-polarised, cell with vacuum): 5.0 h on 32 vCPUs (Intel Xeon).", "Our DFT code, HSE06 single point, out of memory (104 atoms, 6 k-points, spin-polarised, cell with vacuum): 64 s on 16 vCPUs (Intel Xeon).", "Together these used 596 vCPU-hours.", "These runs were for 8 cuts of its faces together."]}}